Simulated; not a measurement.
{"material": "amorphous SiO₂/largely crystalline HfO₂ with an oxide layer of 50% Ba and 50% Tl", "family": "dipole layers between amorphous silica and largely crystalline hafnia", "design": {"dopant": "Tl", "codopant": "Ba", "share": 50}, "added_cations_1e14_per_cm2": {"Ba": 3.63, "Tl": 3.63}, "method": "Learned potentials made this structure. NEP89 quenched the two films, and PET-MAD relaxed them, and then, with every mass set to 25 u, melted the middle of the stack at 5000 K, held it at 3200 K for 4.5 ps, cooled it to 1400 K in 9 ps and then to 100 K, and relaxed it. r²SCAN at 500 eV (PAW, Γ point, dipole correction) then relaxed it for up to 12 steps, towards 0.12 eV/Å. Atoms tagged 0 stayed where the potentials put them, and those tagged 2 moved as one body. The undoped stacks' and crystalline oxides' values were calculated beforehand in the DFT code, with the same PAW files. A threshold shift is the vacuum step of a blank, which is the same stack with a layer of HfO₂, less this stack's.", "check_against_measurements": "This method missed its check: for six elements, differences between mean shifts were 0.32 V off, where 0.25 was allowed and predicting no change gives 0.44. That supports a large change's direction, and not its size. The other quantities are unchecked. No measured shift was compared for Ba. No measured shift was compared for Tl.", "limits": "There is no silicon channel, gate metal or fixed charge, and the layer was put at the interface by hand. The potentials have no explicit long-range electrostatics. PET-MAD's energies favour large dipoles more than r²SCAN's do, so it probably exaggerates differences between layers. The slab's free faces can set its gap. The melt's height is fixed by an assumed volume for each oxide, which the added thickness mostly repeats.", "note": "This is one small glass. Its step scatters from glass to glass by 0.6 to 1.2 V, depending on the layer, so only the mean of many is a prediction. A state's shares are as the DFT code divides it among the atoms, and another division would give other shares.", "zero_of_the_shifts": "The blank only adds HfO₂ to HfO₂, which should shift nothing, yet its vacuum step lies 0.26 ± 0.05 V from that of the stack with no layer, for an unknown cause. So the zero of these shifts is unsure by about that much, and those from the blank were mostly more negative than the measured ones.", "threshold_shift_of_all_cells_V": {"mean": -1.198, "standard_error": 0.087, "cells": 123, "mean_from_the_stack_with_no_layer": -0.944}, "r2SCAN": {"vacuum_step_hafnia_less_silica_eV": 1.462, "slab_gap_eV": 2.656, "highest_filled_state_shares": {"O": 0.71, "Si": 0.0, "Hf": 0.04, "Tl": 0.24, "Ba": 0.01}, "lowest_empty_state_shares": {"O": 0.66, "Si": 0.26, "Hf": 0.0, "Tl": 0.01, "Ba": 0.07}, "threshold_shift_V": -3.292, "largest_force_left_eV_per_angstrom": 0.04, "dopants": {"Ba": {"effective_coordination_number": 4.3, "oxygen_bond_angstrom": 2.646, "share_of_its_oxygens_on_Si": 0.8, "share_of_its_oxygens_on_Hf": 0.2}, "Tl": {"effective_coordination_number": 3.01, "oxygen_bond_angstrom": 2.49, "share_of_its_oxygens_on_Si": 0.18, "share_of_its_oxygens_on_Hf": 1.0}}, "Si_O_Si_bridges": 44, "oxygens_on_one_Si": 8, "O_O_bonds": 0}, "structure_from_the_learned_potentials": {"cell_angstrom": [10.5, 10.5, 29.0], "elements": "O O Si O O Si O O O O Si Si O Si O O Si Si Si O Si O O O Si Si O O O O Si Si O O O O Si O O O O O Si O Si Si O Si O O O O Si O O O O O O O O Si O Si Si Si O O Si O O O O O Hf O O O O O O Hf Hf Hf Hf O Hf Hf O O O O O O O Hf O Hf O O O O O O Hf O Hf Hf O O Hf O Hf O O O O O Hf Hf Hf O O Hf O O O Hf O O O Hf Hf O O Hf O O O O Hf Hf O O Tl Ba Ba O Ba O Tl O O Tl Ba O Tl O", "tags": "10011100110111100111001010010100011010000001010000110001011001111111010121122121211112211111222221211221122211222122111111112222111221221211222211111111111111", "positions_angstrom": [[2.703, 6.998, 9.82], [4.109, 6.675, 7.194], [1.584, 4.051, 7.718], [9.48, 1.348, 11.461], [6.392, 3.578, 10.696], [1.208, 4.598, 10.773], [2.352, 7.379, 5.441], [8.678, 5.124, 7.335], [2.296, 0.701, 12.848], [8.83, 3.74, 9.443], [1.629, 8.667, 6.162], [7.736, 7.918, 10.993], [3.728, 7.512, 12.311], [2.308, 8.498, 9.301], [7.898, 6.219, 10.544], [1.655, 8.47, 7.788], [7.398, 9.168, 8.251], [5.1, 8.444, 12.565], [8.922, 4.943, 10.592], [6.144, 7.955, 11.375], [3.836, 0.393, 6.019], [2.869, 3.189, 7.25], [0.746, 3.224, 11.486], [0.127, 3.354, 7.553], [3.344, 6.437, 11.189], [7.943, 5.652, 5.971], [7.91, 9.407, 5.151], [8.685, 8.088, 12.234], [6.96, 10.434, 7.33], [3.823, 9.18, 9.212], [5.672, 6.67, 7.614], [6.789, 10.482, 5.71], [5.194, 10.15, 5.469], [1.292, 9.256, 10.25], [4.605, 9.956, 12.241], [5.534, 3.272, 6.376], [9.588, 1.64, 15.15], [0.074, 8.82, 5.674], [6.182, 8.06, 8.31], [6.534, 6.389, 6.283], [7.602, 4.289, 5.098], [2.514, 9.981, 5.768], [3.943, 3.288, 6.02], [3.168, 0.872, 10.311], [9.007, 8.393, 5.876], [3.585, 0.711, 11.984], [3.984, 0.674, 7.625], [2.973, 6.073, 6.188], [8.116, 2.613, 7.001], [3.692, 1.853, 5.266], [8.838, 4.053, 11.99], [1.772, 4.173, 9.32], [9.042, 3.619, 7.849], [3.614, 4.779, 5.366], [7.008, 1.477, 5.065], [2.282, 5.333, 11.725], [8.846, 6.849, 5.324], [8.125, 2.339, 15.384], [10.421, 5.556, 10.521], [8.65, 8.45, 7.475], [5.913, 5.393, 8.582], [4.188, 0.246, 9.17], [7.918, 9.096, 9.804], [9.844, 2.698, 12.219], [5.282, 2.326, 10.538], [5.357, 4.586, 9.84], [10.131, 2.438, 13.773], [4.379, 3.312, 9.546], [7.038, 2.917, 5.835], [4.722, 5.604, 10.912], [1.665, 5.462, 6.94], [5.598, 0.936, 9.707], [0.421, 6.036, 23.928], [4.168, 4.333, 18.405], [5.251, 6.127, 18.792], [8.061, 7.777, 21.92], [5.341, 0.782, 22.115], [9.012, 3.825, 17.981], [8.106, 2.525, 23.874], [3.972, 9.58, 20.281], [0.416, 2.536, 23.933], [5.284, 9.501, 18.762], [2.495, 7.775, 19.728], [2.535, 4.272, 19.688], [7.556, 3.951, 16.524], [0.414, 9.539, 23.935], [6.813, 4.277, 23.501], [7.944, 7.767, 19.773], [6.726, 9.519, 20.126], [3.954, 2.445, 20.203], [7.594, 5.507, 15.363], [6.705, 2.631, 19.729], [8.061, 4.274, 21.916], [8.105, 9.522, 23.88], [5.34, 4.282, 22.111], [1.563, 7.787, 23.506], [0.091, 0.784, 22.117], [2.563, 0.79, 19.836], [2.811, 7.793, 21.919], [3.915, 6.071, 20.31], [1.417, 8.34, 17.962], [8.061, 0.774, 21.921], [5.34, 7.785, 22.113], [1.476, 3.835, 17.957], [5.163, 2.424, 18.461], [0.089, 7.786, 22.119], [4.225, 2.532, 22.4], [6.812, 7.777, 23.504], [4.023, 7.804, 18.346], [5.766, 8.062, 13.952], [1.561, 0.787, 23.509], [8.11, 6.021, 23.874], [9.476, 2.531, 22.403], [6.432, 0.622, 18.169], [5.664, 2.53, 23.928], [2.857, 9.538, 23.879], [9.216, 0.723, 18.346], [1.416, 9.526, 20.213], [7.985, 4.394, 19.776], [10.489, 9.58, 18.739], [0.05, 2.432, 18.439], [1.251, 0.681, 18.221], [6.481, 7.835, 18.159], [7.825, 0.83, 19.77], [2.812, 4.285, 21.915], [2.862, 6.037, 23.87], [2.859, 2.54, 23.877], [9.478, 6.031, 22.402], [9.206, 9.51, 20.329], [9.478, 0.047, 14.946], [1.515, 6.036, 19.562], [9.474, 9.534, 22.406], [6.81, 0.777, 23.506], [9.134, 8.144, 18.139], [5.668, 6.03, 23.925], [4.229, 6.034, 22.397], [6.635, 6.134, 20.212], [0.09, 4.282, 22.117], [9.213, 2.58, 20.231], [9.159, 6.03, 20.194], [1.566, 4.284, 23.504], [4.224, 9.534, 22.404], [5.663, 9.53, 23.932], [2.812, 0.791, 21.922], [2.402, 9.954, 16.321], [0.152, 9.704, 12.786], [7.841, 8.155, 15.842], [3.939, 0.698, 18.221], [0.527, 1.015, 9.556], [6.742, 4.866, 18.126], [2.141, 3.365, 15.628], [0.112, 2.159, 16.287], [4.666, 2.003, 12.002], [6.119, 0.917, 15.332], [6.65, 5.566, 13.136], [5.778, 2.932, 16.564], [0.316, 6.14, 17.379], [1.406, 2.497, 20.048]]}, "structure_after_r2SCAN": {"cell_angstrom": [10.5, 10.5, 29.0], "elements": "O O Si O O Si O O O O Si Si O Si O O Si Si Si O Si O O O Si Si O O O O Si Si O O O O Si O O O O O Si O Si Si O Si O O O O Si O O O O O O O O Si O Si Si Si O O Si O O O O O Hf O O O O O O Hf Hf Hf Hf O Hf Hf O O O O O O O Hf O Hf O O O O O O Hf O Hf Hf O O Hf O Hf O O O O O Hf Hf Hf O O Hf O O O Hf O O O Hf Hf O O Hf O O O O Hf Hf O O Tl Ba Ba O Ba O Tl O O Tl Ba O Tl O", "tags": "10011100110111100111001010010100011010000001010000110001011001111111010121122121211112211111222221211221122211222122111111112222111221221211222211111111111111", "positions_angstrom": [[2.674, 7.001, 9.769], [4.109, 6.675, 7.194], [1.584, 4.051, 7.718], [9.21, 1.6, 11.802], [6.28, 3.569, 10.737], [1.106, 4.687, 10.754], [2.352, 7.379, 5.441], [8.678, 5.124, 7.335], [1.84, 0.837, 12.51], [8.772, 3.85, 9.434], [1.629, 8.667, 6.162], [7.642, 8.096, 11.0], [3.665, 7.555, 12.262], [2.252, 8.516, 9.318], [7.849, 6.447, 10.461], [1.655, 8.47, 7.788], [7.398, 9.168, 8.251], [4.928, 8.617, 12.496], [8.847, 5.149, 10.512], [6.037, 8.186, 11.328], [3.836, 0.393, 6.019], [2.869, 3.189, 7.25], [0.521, 3.414, 11.561], [0.127, 3.354, 7.553], [3.3, 6.467, 11.156], [7.943, 5.652, 5.971], [7.91, 9.407, 5.151], [8.548, 8.293, 12.266], [6.96, 10.434, 7.33], [3.77, 9.204, 9.244], [5.672, 6.67, 7.614], [6.789, 10.482, 5.71], [5.194, 10.15, 5.469], [1.217, 9.238, 10.25], [4.254, 10.057, 12.169], [5.534, 3.272, 6.376], [9.018, 2.432, 15.335], [0.074, 8.82, 5.674], [6.182, 8.06, 8.31], [6.534, 6.389, 6.283], [7.602, 4.289, 5.098], [2.514, 9.981, 5.768], [3.943, 3.288, 6.02], [2.998, 0.955, 10.171], [9.007, 8.393, 5.876], [3.262, 0.809, 11.864], [3.984, 0.674, 7.625], [2.973, 6.073, 6.188], [8.116, 2.613, 7.001], [3.692, 1.853, 5.266], [8.662, 4.372, 11.945], [1.698, 4.172, 9.333], [9.042, 3.619, 7.849], [3.614, 4.779, 5.366], [7.008, 1.477, 5.065], [2.223, 5.38, 11.687], [8.846, 6.849, 5.324], [7.539, 3.16, 15.416], [10.371, 5.695, 10.418], [8.65, 8.45, 7.475], [5.913, 5.393, 8.582], [4.1, 0.27, 9.175], [7.888, 9.242, 9.79], [9.603, 3.034, 12.362], [5.118, 2.376, 10.559], [5.318, 4.613, 9.852], [9.755, 3.067, 13.952], [4.303, 3.383, 9.508], [7.038, 2.917, 5.835], [4.702, 5.67, 10.892], [1.665, 5.462, 6.94], [5.474, 0.972, 9.772], [-0.367, 6.892, 24.125], [3.44, 5.16, 18.569], [4.503, 6.955, 18.971], [7.273, 8.634, 22.116], [4.553, 1.638, 22.311], [8.311, 4.671, 18.203], [7.318, 3.382, 24.07], [3.187, 10.424, 20.464], [-0.372, 3.392, 24.13], [4.53, 10.334, 18.978], [1.741, 8.63, 19.928], [1.806, 5.131, 19.904], [6.912, 4.689, 16.752], [-0.374, 10.395, 24.131], [6.026, 5.133, 23.698], [7.182, 8.609, 19.986], [5.945, 10.357, 20.336], [3.192, 3.299, 20.384], [7.098, 6.171, 15.534], [5.951, 3.503, 19.89], [7.273, 5.131, 22.112], [7.318, 10.379, 24.076], [4.552, 5.138, 22.308], [0.775, 8.644, 23.702], [-0.697, 1.64, 22.314], [1.801, 1.635, 20.048], [2.023, 8.649, 22.115], [3.148, 6.9, 20.486], [0.685, 9.222, 18.145], [7.273, 1.63, 22.118], [4.552, 8.641, 22.31], [0.749, 4.687, 18.184], [4.409, 3.257, 18.66], [-0.699, 8.643, 22.315], [3.437, 3.389, 22.597], [6.024, 8.634, 23.701], [3.276, 8.638, 18.54], [5.588, 8.357, 13.9], [0.773, 1.643, 23.705], [7.322, 6.878, 24.071], [8.689, 3.388, 22.599], [5.693, 1.456, 18.388], [4.876, 3.386, 24.125], [2.069, 10.394, 24.075], [8.461, 1.585, 18.534], [0.628, 10.374, 20.41], [7.228, 5.259, 19.976], [9.721, 10.431, 18.934], [-0.684, 3.275, 18.678], [0.506, 1.533, 18.422], [5.734, 8.669, 18.364], [7.078, 1.678, 19.982], [2.024, 5.141, 22.112], [2.074, 6.893, 24.066], [2.071, 3.396, 24.074], [8.691, 6.887, 22.599], [8.422, 10.379, 20.51], [8.935, 0.827, 15.195], [0.758, 6.893, 19.725], [8.687, 10.39, 22.602], [6.022, 1.633, 23.702], [8.404, 8.954, 18.361], [4.88, 6.887, 24.122], [3.441, 6.89, 22.593], [5.866, 6.95, 20.393], [-0.697, 5.138, 22.314], [8.44, 3.419, 20.428], [8.391, 6.883, 20.386], [0.778, 5.141, 23.7], [3.436, 10.39, 22.6], [4.876, 10.386, 24.128], [2.024, 1.647, 22.118], [1.692, 10.833, 16.614], [-0.367, 10.111, 13.334], [7.065, 8.696, 16.133], [3.189, 1.536, 18.41], [0.354, 1.014, 9.989], [6.044, 5.769, 18.226], [1.51, 4.275, 15.995], [-0.574, 3.042, 16.513], [4.342, 2.093, 11.954], [5.651, 1.582, 15.762], [6.633, 5.855, 13.23], [5.145, 3.666, 16.761], [-0.384, 7.009, 17.572], [0.649, 3.349, 20.272]]}, "run_times": ["melt and quench of 2 cells with the learned potential PET-MAD, 64 runs (158 atoms): 1,939 to 5,186 s each on 4 vCPUs (AMD EPYC, Intel Xeon).", "r²SCAN relaxation, 123 runs (158 atoms): 122 to 1,612 s each on 16 vCPUs (AMD EPYC, Intel Xeon).", "HSE06 single point, 4 runs (158 atoms): 371 to 1,193 s each on 16 vCPUs (AMD EPYC, Intel Xeon)."]}